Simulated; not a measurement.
{"formula": "HfCu4Zn4", "space_group": "I4/mmm", "property": "orbital make-up of the electronic states", "method": {"name": "r²SCAN, with Löwdin's projections of the states", "program": "our DFT code", "known_error": "In our tests on 61 crystals, our DFT code and VASP agreed within 0.05 eV on a centre and 1 point on a share nine times in ten, but another choice of orbitals often changes a share by 10 to 60% of itself, and typically moves a centre by 0.1 eV, or by 0.3 for an early metal's d and 0.7 for a metal's p."}, "notes": ["Our DFT code projects the states on free atoms' orbitals, made orthogonal by Löwdin's method, and our own script averages over energy, so counts and shares are approximate.", "A shell's centre is the mean energy of the middle 80% of its filled states, over all its element's atoms, and its marks are the means around their 10% and 90% points. Its count includes its share of the bonds, so a formally empty shell has one too.", "In our tests against measurement (in arXiv:1505.05245 and arXiv:2007.11150), r²SCAN put the d states of Zn and Cd 1.6 to 3.2 eV too high.", "Energies are from the Fermi level, and states are counted down to −12 eV, or −17 for Hf 5d and Zn 3d. A shell may have gaps between its marks, so its centre is a mean and needn't be a level. Weight in a distant band can pull a mark far out, and the centre too.", "Densities of states are of both spins, and are converged to about 5%, except beside narrow peaks and in dips. Those at the Fermi level are averaged over about 0.1 eV, so beside a steep edge they take in its tail.", "These states are calculated without spin–orbit coupling, which would split Hf 5d."], "caution": "Some of these results are doubtful; see the notes after them.", "structure": {"cell": {"a": 8.399, "c": 3.506}, "sites": [["Hf", "2a", 0, 0, 0], ["Cu", "8h", 0.3268, 0.3268, 0], ["Zn", "8i", 0.3323, 0, 0]], "relaxed_in": "r²SCAN", "starting_structure": "a calculated one from the Alexandria database"}, "values": {"filled_shells": {"Hf 5d": {"electrons_per_atom": 3.7, "centre_eV": -2.5, "lower_mark_eV": -5.8, "upper_mark_eV": -0.4}, "Cu 3d": {"electrons_per_atom": 9.7, "centre_eV": -3.38, "lower_mark_eV": -4.4, "upper_mark_eV": -2.5}, "Zn 3d": {"electrons_per_atom": 10.0, "centre_eV": -7.67, "lower_mark_eV": -8.2, "upper_mark_eV": -7.2}}, "states_at_the_fermi_level_per_eV_per_atom": 0.31, "mean_states_per_eV_per_atom_in_ranges_from_the_fermi_level": {"−1.5 to 0 eV": 0.4, "−0.3 to 0 eV": 0.31, "0 to 0.3 eV": 0.29, "0 to 1.5 eV": 0.33}, "shares_at_the_fermi_level_percent": {"Hf 5d": 35, "Cu 3d": 16, "Zn 3d": 1, "the rest": 48}, "states_at_the_fermi_level_per_eV_per_atom_of_its_element": {"Hf 5d": 0.98, "Cu 3d": 0.11, "Zn 3d": 0.009}}, "ground_state": {"method": "r²SCAN", "program": "our DFT code", "energy_above_hull_meV_per_atom": 93, "magnetic_order": "none"}, "notes_on_the_results": {"notes": ["Within 1.5 eV of the Fermi level the density of states, per eV and atom and averaged over about 0.1 eV, is highest (0.47) at −1.40 eV. Within 1.5 eV of the Fermi level it is lowest (0.27) at +0.45 eV.", "The rest of the states lies in shells that aren't named, such as most elements' outer s, or in no orbital, as between the atoms. At the Fermi level it is so large that the named shells are a poor description. Most metals' empty p shells aren't projected on, so their neighbours' counts and shares take in part of that weight."]}, "run_times": {"this_property": ["Our DFT code, r²SCAN single point with density of states (9 atoms, 11×11×11 k-mesh, 20×20×20 k-mesh for the density of states): 24 s on 16 vCPUs (AMD EPYC)."]}}